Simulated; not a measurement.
{"series": "Core levels after adsorption of the radicals CH3, NH2, OH and F on bare NiSi(010), in the setting Pnma, whose b is the shortest axis", "what_changes": "the element", "about": "These values are gathered from the members' own records, and the series may have further members that aren't given here. A pair of members is compared in the methods that have both. The methods disagree on it if two put it in opposite orders, each by more than any stated margin, and it's otherwise too close to tell if one is within that margin. Signs are counted likewise. A percentage is null where the mean size is within the margin. Agreement between methods doesn't show that they're right.", "quantities": [{"quantity": "shift from the substrate's own line, of a surface atom that the species has changed, in eV", "methods_and_checks": ["Plane-wave PAW DFT in VASP 6.6.1, as the difference of total energies with and without a core hole, corrected on a surface for the hole's periodic images. Each functional takes the same structure, which r²SCAN+rVV10 in our DFT code relaxed, mostly from a learned potential's proposal. Each element's binding energies are tied to one measured line, so the functionals' agreement on their size shows little, and it's their changes between members that test them. The runs have a frozen core, and on our test molecules r²SCAN's 2p shifts of Al, Si, P and S were on average 6 to 7% larger than all-electron PySCF's, by up to 0.6 eV, and some metals' were off by as large a share or more. A small shift whose initial- and final-state parts nearly cancel can be off by a larger one. A member with unlike atoms of an element gives the sort that its note names. Unless the quantity names an element, that atom can be of another element from one member to the next, as the one that binds comes first. Outside metals each face has its own zero, its vacuum level, so a change of binding energy between faces includes that of their potentials, and spectra wouldn't show it as it stands. Members can differ in their site and coverage, and their own records have the known errors."], "members": [{"member": "NH2", "note": "2p3/2 of surface Si bonded to 4 Ni and Si, and to N of the species; its sort is unchecked against measurements", "r²SCAN": 0.05, "RPBE": 0.01, "PBEsol": 0.02}, {"member": "OH", "note": "2p3/2 of surface Si bonded to 4 Ni and Si, and to O of the species; its sort is unchecked against measurements", "r²SCAN": 0.25, "RPBE": 0.2, "PBEsol": 0.2}, {"member": "F", "note": "2p3/2 of surface Si bonded to 4 Ni and Si, and to F of the species; its sort is unchecked against measurements", "r²SCAN": 0.5, "RPBE": 0.43, "PBEsol": 0.43}], "agreement": {"margin": 0.1, "all methods": {"on_each_member's_sign": {"agree": 2, "disagree": 0, "too_close_to_tell": 1}, "on_each_pair's_order": {"agree": 3, "disagree": 0}}, "RPBE against r²SCAN": {"on_each_member's_sign": {"agree": 2, "disagree": 0, "too_close_to_tell": 1}, "on_each_pair's_order": {"agree": 3, "disagree": 0}, "mean_difference": -0.0533, "mean_absolute_difference_as_percent_of_the_mean_size": 20.0, "mean_absolute_difference_in_changes_between_members_as_percent_of_their_mean_size": 6.7}, "PBEsol against r²SCAN": {"on_each_member's_sign": {"agree": 2, "disagree": 0, "too_close_to_tell": 1}, "on_each_pair's_order": {"agree": 3, "disagree": 0}, "mean_difference": -0.05, "mean_absolute_difference_as_percent_of_the_mean_size": 18.8, "mean_absolute_difference_in_changes_between_members_as_percent_of_their_mean_size": 8.9}}}]}